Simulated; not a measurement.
{"formula": "GdVO4", "space_group": "I4_1/amd", "property": "relaxed structure and ground state", "method": {"name": "revPBE", "program": "dft", "in_general": "The crystal is relaxed with density functional theory in a plane-wave PAW code, using revPBE, a GGA functional, with spin. DFT starts from a learned potential's guess (PET-MAD or PET-OMat) where that lies near the starting structure, and from the starting structure too where the guess goes far. A few collinear magnetic orders are tried wherever a moment survives, and the relaxation keeps the starting symmetry unless such an order lowers it. All this is at 0 K, for perfectly ordered crystals, without zero-point energy, spin–orbit coupling, a Hubbard U or long-range dispersion forces."}, "structure": {"origin_choice": 2, "cell": {"a": 7.342, "c": 6.405}, "sites": [["Gd", "4a", 0, 0.75, 0.125], ["V", "4b", 0, 0.25, 0.375], ["O", "16h", 0, 0.0686, 0.2034]], "relaxed_in": "revPBE", "starting_structure": "a measured one from the Crystallography Open Database", "before_relaxation": {"space_group": "I4_1/amd", "origin_choice": 2, "cell": {"a": 7.19, "c": 6.33}, "sites": [["Gd", "4a", 0, 0.75, 0.125], ["V", "4b", 0, 0.25, 0.375], ["O", "16h", 0, 0.06, 0.225]]}}, "values": {"volume_Å3_per_atom": 14.38, "density_g_per_cm3": 5.24, "formation_energy_eV_per_atom": -2.883, "band_gap_eV": 2.97, "least_direct_gap_eV": 2.97, "magnetic_order": "antiferromagnetic", "net_spin_moment_μB_per_formula_unit": 0.0, "largest_atomic_spin_moment_μB": 6.84}, "measured": ["Measured at an unlisted temperature: a = 7.190 Å and c = 6.330 Å (Milligan and Vernon, Journal of Physical Chemistry 56, 145, 1952; COD 1527824). The relaxed volume is 5.5% larger. In the measured cell, the relaxed fractional coordinates put every atom within 0.15 Å of its measured place."], "notes_on_the_results": {"notes": ["Relaxed GdVO₄: space group I4_1/amd, 12 atoms in the primitive cell, 14.38 Å³ per atom, 5.24 g/cm³", "Neighbours: Gd has 8 O (4 at 2.39 and 4 at 2.49 Å) [distorted GdO₈ triangular dodecahedron]. V has 4 O at 1.73 Å [VO₄ tetrahedron, angles 101 to 114°]. O has 1 V at 1.73 Å and 2 Gd at 2.39 and 2.49 Å. The shortest Gd–V distance is 3.20 Å.", "DFT ends in this structure both from the starting structure and from a learned potential's guess.", "Formation energy: −2.883 eV per atom, from ferromagnetic hcp Gd (space group P6_3/mmc), bcc V (space group Im-3m) and O₂ molecules.", "Magnetism: antiferromagnetic, with no net moment. Spins are opposed in all of the Gd–Gd pairs at 4.00 Å. The spins form alternating (110) layers, 2.6 Å apart. The moments within atomic spheres, whose radii are about 0.4 of each atom's shortest bond and so grow with it, are Gd ±6.84 μB.", "This is the lowest state found from six collinear starts. On the structure relaxed from parallel spins, rougher runs with fewer k-points give the states these energies in meV per Gd, by the share of Gd–Gd pairs that are opposed: this order (all at 4.00 Å and none at 6.10 Å), −1.7; 3/4 at 4.00 Å and half at 6.10 Å, −1.3; half at 4.00 Å and half at 6.10 Å, −0.9; half at 4.00 Å and all at 6.10 Å, −0.8; parallel, 0. With the full k-points, and relaxed only where that promised a gain, this state lies 1.7 meV per Gd below parallel spins. Relaxing this order promised next to no gain, so its structure is the one to which the parallel start relaxed. The list leaves out further states, from −0.5 up.", "Band gap (revPBE): 2.97 eV, direct, at Γ."]}, "run_times": {"this_calculation": ["revPBE single point, 10 runs (spin-polarised): from 6 s (12 atoms, 32 k-points, light settings) to 15 s (12 atoms, 6×6×6 k-mesh) on 4 vCPUs (AMD EPYC), summing to 1.7 min.", "revPBE relaxation, 2 runs (12 atoms, spin-polarised): 9 s (32 k-points, 5 steps) and 11 s (4×4×4 k-mesh, 6 steps) on 4 vCPUs (AMD EPYC).", "revPBE single point with band energies, 3 runs (12 atoms, 6×6×6 k-mesh, spin-polarised): from 15 s (bands at 9 k-points) to 26 s (bands at 60 k-points) on 4 vCPUs (AMD EPYC), summing to 56 s.", "Together these used 12 vCPU-minutes."]}}